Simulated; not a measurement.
{"formula": "GaAsSeS3", "space_group": "P1", "property": "phonon spectrum", "method": {"name": "harmonic phonons by finite displacements in r²SCAN+rVV10", "program": "The DFT code for the forces and phonopy 4.13 for the dynamical matrices, with our own scripts for the force constants, their interpolation and the sums", "known_error": "In our tests of r²SCAN on insulators without moments, the highest optical frequency at Γ, without any longitudinal shift, was typically 1.3% from the measured one (91 crystals) and the entropy at 298 K 1.2% (62), with nine in ten within about 6 and 4%, but one soft polar mode was 30% too low. Those tests had phonopy's usual interpolation, and not this one, which hasn't been tested against measurement. It's least sure for the softest sound waves, which it can make too stiff or too soft, and so for the displacements, above all in layers, chains or molecules."}, "notes": ["The force constants are from frozen waves at 8 distinct wavevectors, on a superlattice that is at least 11 Å across.", "The LO–TO splitting is from Born charges and ε∞ found by perturbation theory with r²SCAN.", "The optical frequencies at Γ are without the shift of the longitudinal modes.", "The sums over the modes are given whether or not the crystal survives to each temperature, and leave out anharmonicity and thermal expansion.", "An instability between the calculated wavevectors could be missed, as could a weak one to a uniform strain.", "The Debye temperature is that of a Debye spectrum with the same mean frequency, and can lie far from the usual one, which rests on the sound waves.", "Wavevectors q are in the reciprocal axes of the conventional cell.", "The remaining notes are on the crystal's structure and ground state.", "The gap in r²SCAN+rVV10 is typically 20 to 30% too narrow, by our tests."], "values": {"has_imaginary_modes": false, "highest_frequency_cm-1": 416, "optical_frequencies_at_gamma_cm-1": [71, 92, 126, 145, 150, 151, 188, 228, 263, 316, 337, 338, 377, 397, 401], "highest_longitudinal_frequency_at_gamma_cm-1": 415, "frequencies_at_zone_boundary_cm-1": {"q = (0, 1/2, 1/2)": [37, 51, 69, 85, 106, 125, 134, 140, 153, 169, 233, 272, 315, 345, 348, 375, 404, 416], "q = (1/2, 0, 1/2)": [40, 48, 76, 86, 102, 126, 126, 134, 159, 175, 236, 266, 316, 341, 352, 383, 399, 413], "q = (0, 1/2, 0)": [43, 60, 68, 81, 102, 106, 133, 143, 155, 177, 243, 277, 307, 336, 347, 389, 397, 409], "q = (1/2, 0, 0)": [46, 53, 81, 89, 97, 110, 129, 142, 155, 179, 228, 268, 325, 342, 349, 378, 400, 413], "q = (1/2, 1/2, 0)": [55, 67, 72, 78, 89, 113, 127, 145, 155, 189, 243, 276, 316, 336, 349, 380, 396, 415], "q = (0, 0, 1/2)": [58, 74, 85, 96, 108, 121, 126, 134, 141, 162, 241, 273, 316, 344, 349, 387, 408, 415], "q = (1/2, 1/2, 1/2)": [61, 66, 69, 80, 96, 103, 130, 144, 169, 178, 237, 273, 320, 336, 345, 383, 400, 414]}, "dispersion_cm-1": {"(ζ, 0, 0)": {"ζ = 0": [0, 0, 0, 71, 96, 128, 145, 151, 156, 189, 228, 264, 316, 338, 362, 380, 397, 409], "ζ = 1/8*": [20, 24, 34, 72, 96, 126, 140, 149, 159, 188, 228, 265, 317, 338, 361, 380, 397, 410], "ζ = 1/4*": [36, 42, 62, 75, 97, 117, 134, 146, 160, 184, 228, 266, 320, 338, 358, 380, 398, 411], "ζ = 3/8*": [44, 51, 76, 85, 100, 107, 130, 144, 157, 180, 228, 267, 323, 340, 353, 379, 400, 413], "ζ = 1/2": [46, 53, 81, 89, 97, 110, 129, 142, 155, 179, 228, 268, 325, 342, 349, 378, 400, 413]}, "(0, ζ, 0)": {"ζ = 0": [0, 0, 0, 73, 92, 127, 146, 150, 158, 189, 233, 273, 317, 337, 344, 386, 397, 406], "ζ = 1/8*": [19, 23, 32, 72, 93, 125, 145, 149, 157, 188, 234, 273, 316, 337, 345, 386, 397, 407], "ζ = 1/4*": [33, 42, 58, 73, 92, 118, 140, 146, 156, 184, 239, 274, 313, 337, 346, 387, 397, 408], "ζ = 3/8*": [41, 55, 66, 82, 93, 112, 135, 144, 155, 179, 242, 276, 309, 337, 347, 388, 397, 409], "ζ = 1/2": [43, 60, 68, 81, 102, 106, 133, 143, 155, 177, 243, 277, 307, 336, 347, 389, 397, 409]}, "(0, 0, ζ)": {"ζ = 0": [0, 0, 0, 71, 93, 129, 145, 150, 166, 190, 229, 267, 318, 338, 347, 384, 401, 406], "ζ = 1/8*": [25, 26, 34, 72, 93, 128, 143, 148, 163, 187, 231, 268, 318, 340, 347, 384, 402, 407], "ζ = 1/4*": [46, 50, 64, 78, 94, 125, 137, 144, 155, 178, 236, 269, 318, 342, 347, 385, 405, 409], "ζ = 3/8*": [56, 67, 79, 95, 98, 119, 130, 140, 146, 167, 240, 271, 317, 344, 349, 386, 407, 413], "ζ = 1/2": [58, 74, 85, 96, 108, 121, 126, 134, 141, 162, 241, 273, 316, 344, 349, 387, 408, 415]}}, "density_of_states": {"bin_width_cm-1": 25, "percent_of_modes": [0, 3, 12, 11, 7, 11, 7, 4, 0, 6, 5, 1, 6, 9, 2, 8, 9]}, "mean_frequency_cm-1": 210, "mean_frequency_by_element_cm-1": {"Ga": 177, "As": 220, "Se": 141, "S": 242}, "debye_temperature_of_the_mean_frequency_K": 404, "widest_gap_cm-1": 38, "branch_groups": [{"branches": 10, "range_cm-1": [0, 190], "kinetic_energy_percent": {"S": 43, "Se": 20, "Ga": 19, "As": 17}}, {"branches": 1, "range_cm-1": [228, 243], "kinetic_energy_percent": {"Se": 50, "Ga": 32, "S": 15}}, {"branches": 1, "range_cm-1": [263, 277], "kinetic_energy_percent": {"Se": 40, "As": 34, "S": 22}}, {"branches": 1, "range_cm-1": [307, 325], "kinetic_energy_percent": {"S": 83, "Ga": 11}}, {"branches": 2, "range_cm-1": [335, 363], "kinetic_energy_percent": {"S": 70, "Ga": 27}}, {"branches": 3, "range_cm-1": [375, 416], "kinetic_energy_percent": {"S": 70, "As": 28}}], "zero_point_energy_meV_per_atom": 39.1, "vibrational_free_energy_meV_per_atom": {"50 K": 38, "100 K": 35, "200 K": 17, "298 K": -11, "600 K": -137, "1000 K": -363}, "vibrational_entropy_J_per_K_mol_atoms": {"50 K": 4.0, "100 K": 11.1, "200 K": 22.8, "298 K": 31.3, "600 K": 47.7, "1000 K": 60.2}, "isochoric_heat_capacity_J_per_K_mol_atoms": {"50 K": 7.1, "100 K": 13.5, "200 K": 20.0, "298 K": 22.4, "600 K": 24.3, "1000 K": 24.7}, "isochoric_specific_heat_at_298_K_J_per_g_K": 0.42, "mean_on_site_force_constant_N_per_m": {"Ga": 175, "As": 292, "Se": 128, "S": 140}, "rms_displacement_along_one_axis_at_298_K_Å": {"Ga": 0.108, "As": 0.099, "Se": 0.12, "S": 0.12}, "rms_displacement_along_one_axis_at_0_K_Å": {"Ga": 0.046, "As": 0.041, "Se": 0.048, "S": 0.057}, "rms_displacement_by_axis_at_298_K_Å": {"Ga": {"a": 0.108, "b": 0.11, "c": 0.107}, "As": {"a": 0.099, "b": 0.102, "c": 0.096}, "Se": {"a": 0.102, "b": 0.127, "c": 0.14}, "S": {"a": 0.118, "b": 0.115, "c": 0.116}}}, "structure": {"cell": {"a": 5.546, "b": 5.633, "c": 6.05, "alpha": 116.63, "beta": 117.24, "gamma": 90.12}, "sites": [["Ga", "1a", 0, 0, 0], ["As", "1a", 0.2551, 0.761, 0.5051], ["Se", "1a", 0.8611, 0.3949, 0.2396], ["S", "1a", 0.1485, 0.1177, 0.7575], ["S", "1a", 0.3689, 0.8701, 0.2549], ["S", "1a", 0.6107, 0.645, 0.7554]], "relaxed_in": "r²SCAN+rVV10", "starting_structure": "a calculated one from the Open Quantum Materials Database"}, "ground_state": {"method": "r²SCAN+rVV10", "program": "dft", "energy_above_hull_meV_per_atom": 87, "magnetic_order": "none"}, "notes_on_the_results": {"notes": ["For the interpolation, each force constant, apart from the dipoles' part, which is summed by Ewald's method, is shared among its pair's periodic images, with weights that fall as the seventh power of their distance, and the shares are then adjusted to meet Born and Huang's conditions of rotational invariance and zero stress. That leaves the modes at the superlattice's own wavevectors as they were calculated.", "The zone's boundary is listed only where a wave doubles the cell. The softest mode there has 36% of its kinetic energy on Se, 22% on Ga, 21% on S and 21% on As. Se moves furthest.", "The dispersion's lines are in the reciprocal axes of the conventional cell, and run from Γ up to the wave that doubles the primitive cell. A point with * is interpolated, which is least sure for the lowest branches, and can make a real mode imaginary, or an imaginary one real. At ζ = 0 the longitudinal modes have their shift for that direction."]}, "run_times": {"this_property": ["r²SCAN+rVV10 single point, 37 runs (6 atoms, 192 k-points): 26 to 42 s each on 4 vCPUs (Intel Xeon), summing to 20 min.", "r²SCAN+rVV10 single point, 126 runs (12 atoms, 96 k-points): 7 to 34 s each on 16 vCPUs, summing to 31 min.", "r²SCAN DFPT permittivity and Born charges with their ground state (6 atoms, 5×5×5 k-mesh, further k-points of its own for the field's response): 20 s on 16 vCPUs (AMD EPYC).", "phonopy, phonon spectrum and thermal properties from given force constants (6 atoms): 3 s on 4 vCPUs (AMD EPYC).", "phonopy, phonon spectrum and thermal properties from given force constants (6 atoms): 14 s on 1 vCPU (Intel Xeon).", "phonopy, phonon density of states from given force constants (6 atoms): 6 s on 1 vCPU (Intel Xeon).", "phonopy, phonon dispersion from given force constants (6 atoms): 1 s on 1 vCPU (Intel Xeon).", "Together these used 9.6 vCPU-hours."]}}